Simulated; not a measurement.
{"formula": "CuGaS2", "space_group": "I-42d", "property": "orbital make-up of the electronic states", "method": {"name": "r²SCAN, with Löwdin's projections of the states", "program": "our DFT code", "known_error": "In our tests on 61 crystals, our DFT code and VASP agreed within 0.05 eV on a centre and 1 point on a share nine times in ten, but another choice of orbitals often changes a share by 10 to 60% of itself, and typically moves a centre by 0.1 eV, or by 0.3 for an early metal's d and 0.7 for a metal's p."}, "notes": ["Our DFT code projects the states on free atoms' orbitals, made orthogonal by Löwdin's method, and our own script averages over energy, so counts and shares are approximate.", "A shell's centre is the mean energy of the middle 80% of its filled states, over all its element's atoms, and its marks are the means around their 10% and 90% points. Its count includes its share of the bonds, so a formally empty shell has one too.", "Energies are from the valence-band top, and states are counted down to −12 eV, or −17 for Ga 4s, Ga 4p and S 3p. A shell may have gaps between its marks, so its centre is a mean and needn't be a level. Weight in a distant band can pull a mark far out, and the centre too.", "The shares of the highest filled and the lowest empty state are means over any states that are degenerate with them. Those within 0.3 eV can differ, since a flatter band nearby can outweigh that state.", "The remaining notes are on the crystal's structure and ground state.", "r²SCAN puts Cu's and Ag's filled d levels too high, so such a compound's gap is typically 0.6 to 1.1 eV too narrow, and can close."], "caution": "Some of these results are doubtful; see the notes after them.", "structure": {"cell": {"a": 5.319, "c": 10.513}, "sites": [["Cu", "4a", 0, 0, 0], ["Ga", "4b", 0, 0, 0.5], ["S", "8d", 0.2501, 0.25, 0.125]], "relaxed_in": "r²SCAN", "starting_structure": "a measured one from the Crystallography Open Database"}, "values": {"filled_shells": {"Cu 3d": {"electrons_per_atom": 9.8, "centre_eV": -1.81, "lower_mark_eV": -4.0, "upper_mark_eV": -0.7}, "Ga 4s": {"electrons_per_atom": 1.0, "centre_eV": -8.64, "lower_mark_eV": -14.8, "upper_mark_eV": -4.2}, "Ga 4p": {"electrons_per_atom": 1.7, "centre_eV": null, "lower_mark_eV": null, "upper_mark_eV": -2.4}, "S 3p": {"electrons_per_atom": 4.7, "centre_eV": -4.33, "lower_mark_eV": -6.9, "upper_mark_eV": -1.3}}, "shares_within_0.3_eV_of_the_valence_band_top_percent": {"Cu 3d": 52, "S 3p": 43, "Ga 4p": 1, "the rest": 3}, "shares_within_0.3_eV_of_the_conduction_band_bottom_percent": {"Ga 4s": 32, "S 3p": 17, "Cu 3d": 2, "the rest": 49}, "shares_of_the_highest_filled_state_percent": {"Cu 3d": 50, "S 3p": 48, "the rest": 2}, "shares_of_the_lowest_empty_state_percent": {"Ga 4s": 34, "S 3p": 10, "the rest": 56}}, "ground_state": {"method": "r²SCAN", "program": "our DFT code", "energy_above_hull_meV_per_atom": 0, "magnetic_order": "none"}, "notes_on_the_results": {"notes": ["Part of Ga 4p lies far down, among the s bands, which pull its lower mark down to −14.3 eV, and can pull its centre too, which comes out at −7.32 eV, so neither is given as a value.", "The rest of the states lies in shells that aren't named, such as most elements' outer s, or in no orbital, as between the atoms. At the conduction-band bottom it is so large that the named shells are a poor description. Most metals' empty p shells aren't projected on, so their neighbours' counts and shares take in part of that weight."]}, "run_times": {"this_property": ["Our DFT code, r²SCAN single point with density of states (8 atoms, 6×6×6 k-mesh, 12×12×12 k-mesh for the density of states): 11 s on 16 vCPUs (AMD EPYC)."]}}